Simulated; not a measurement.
{"material": "amorphous Ba₀.₉Al₀.₁O₁.₀₅ on 4H-SiC", "family": "amorphous insulators on GaN and silicon carbide", "design": {"channel": "4H-SiC", "host": "Ba", "guest": "Al", "share": 0.1, "nitrogen": 0}, "what": "one periodic stack of amorphous Ba₀.₉Al₀.₁O₁.₀₅ and 4H-SiC(0001), with two interfaces", "formula": "Al4Ba37C120H24O55Si120", "method": "Quenched from the melt with the learned potential PET-MAD, and partly relaxed in r²SCAN with the channel's inner planes held. The barriers use this stack's line-up, HSE06 edges for the channel, and dielectric-dependent PBE0 edges for the vibrating glass. The channel is two mirrored halves, whose backs are capped with hydrogen and face each other across a gap.", "check_against_measurements": {"summary": "Barriers for holes were compared with 18 photoemission values from three groups, mostly of simple oxides on GaN. A change of insulator within one group's values was 0.63 eV off, against 1.03 eV for predicting no change, but among the metal oxides alone it was hardly better than predicting no change. Barriers for electrons failed the same check (1.6 eV off, no better than no change), and oxynitrides, the interface's own dipole and the other properties are unchecked.", "properties": {"barrier for holes": {"bar": "missed, with an error in a change of 0.63 eV, where 0.5 was allowed and predicting no change gives 1.03", "least_change_taken_as_resolved": "0.65 eV"}}, "failed": {"barrier for electrons": "an error in a change of 1.63 eV, against a bar of 0.50 and 1.60 for predicting no change"}}, "known_limit": "Against 12 measured cases on GaN and SiC, ten of this method's conduction edges were within about 0.8 eV, as often high as low. MgO's was about 3 eV too low, and that of an oxide of Al and Ti 1.5 eV too high. So a change in the barrier for electrons between insulators was no better than predicting none.", "caveats": ["By our own rule, a cell is partly crystallised if its cations' strongest Bragg peak is over half a perfect crystal's. Glassy ones have 0.15 to 0.4 of it, and some lie between.", "The hybrid's gaps of these glasses can miss those of real films by about 2 eV either way. Silica's is 9.9 eV against a measured 8.9 (Afanas'ev and Stesmans, 2000), and MgO's barriers on GaN are 2.3 eV for holes and 0.1 for electrons, against a measured 1.2 and 2.8 (Supardan and colleagues, 2019)."], "quench_ps": 13.8, "partly_crystallised": false, "strongest_bragg_peak_of_the_cations": 0.215, "barriers_ev": {"electrons": 0.236, "holes": 0.738}, "r2scan_gap_at_one_k_point_ev": 1.677, "largest_force_left_ev_angstrom": 0.406, "structure_from_learned_potential": {"lattice_angstrom": [[9.228, 5.328, 0.0], [-9.228, 5.328, 0.0], [0.0, 0.0, 52.106]], "sites_fractional": [["Si", 0.0054, 0.5053, 0.5276], ["Si", 0.1687, 0.8375, 0.5274], ["Si", 0.9989, 0.9997, 0.5153], ["Si", 0.1686, 0.3329, 0.527], ["Si", 0.3392, 0.6676, 0.5272], ["Si", 0.3362, 0.1661, 0.5275], ["Si", 0.4999, 0.4987, 0.5171], ["Si", 0.6668, 0.8365, 0.5268], ["Si", 0.5038, 0.0037, 0.5285], ["Si", 0.6737, 0.3411, 0.5284], ["Si", 0.8326, 0.6687, 0.5275], ["Si", 0.8406, 0.1731, 0.5283], ["C", 0.1721, 0.6711, 0.515], ["C", 0.3361, 0.0021, 0.5147], ["C", 0.1691, 0.1668, 0.5136], ["C", 0.3324, 0.4987, 0.5132], ["C", 0.5024, 0.8363, 0.5145], ["C", 0.502, 0.3319, 0.5141], ["C", 0.6669, 0.6687, 0.5138], ["C", 0.8322, 0.002, 0.5136], ["C", 0.6713, 0.1716, 0.5158], ["C", 0.8372, 0.5052, 0.5147], ["C", 0.9991, 0.8317, 0.5135], ["C", 0.0047, 0.3371, 0.5146], ["Si", 0.1681, 0.6679, 0.4785], ["Si", 0.3343, 0.9999, 0.4784], ["Si", 0.1681, 0.1676, 0.4768], ["Si", 0.3318, 0.5002, 0.4768], ["Si", 0.4997, 0.8343, 0.4783], ["Si", 0.5008, 0.3316, 0.4772], ["Si", 0.6673, 0.6676, 0.477], ["Si", 0.8314, 0.0009, 0.4769], ["Si", 0.6679, 0.1681, 0.4789], ["Si", 0.8342, 0.5003, 0.4784], ["Si", 0.0002, 0.8313, 0.4768], ["Si", 0.0001, 0.3343, 0.4784], ["C", 0.1667, 0.5, 0.4656], ["C", 0.3333, 0.8333, 0.4656], ["C", 0.1667, 1.0, 0.4656], ["C", 0.3333, 0.3333, 0.4656], ["C", 0.5, 0.6667, 0.4656], ["C", 0.5, 0.1667, 0.4656], ["C", 0.6667, 0.5, 0.4656], ["C", 0.8333, 0.8333, 0.4656], ["C", 0.6667, 1.0, 0.4656], ["C", 0.8333, 0.3333, 0.4656], ["C", 0.0, 0.6667, 0.4656], ["C", 0.0, 0.1667, 0.4656], ["Si", 0.1667, 0.5, 0.4293], ["Si", 0.3333, 0.8333, 0.4293], ["Si", 0.1667, 1.0, 0.4293], ["Si", 0.3333, 0.3333, 0.4293], ["Si", 0.5, 0.6667, 0.4293], ["Si", 0.5, 0.1667, 0.4293], ["Si", 0.6667, 0.5, 0.4293], ["Si", 0.8333, 0.8333, 0.4293], ["Si", 0.6667, 1.0, 0.4293], ["Si", 0.8333, 0.3333, 0.4293], ["Si", 0.0, 0.6667, 0.4293], ["Si", 0.0, 0.1667, 0.4293], ["C", 0.1667, 0.6667, 0.4172], ["C", 0.3333, 0.0, 0.4172], ["C", 0.1667, 0.1667, 0.4172], ["C", 0.3333, 0.5, 0.4172], ["C", 0.5, 0.8333, 0.4172], ["C", 0.5, 0.3333, 0.4172], ["C", 0.6667, 0.6667, 0.4172], ["C", 0.8333, 0.0, 0.4172], ["C", 0.6667, 0.1667, 0.4172], ["C", 0.8333, 0.5, 0.4172], ["C", 0.0, 0.8333, 0.4172], ["C", 0.0, 0.3333, 0.4172], ["Si", 0.1667, 0.6667, 0.381], ["Si", 0.3333, 0.0, 0.381], ["Si", 0.1667, 0.1667, 0.381], ["Si", 0.3333, 0.5, 0.381], ["Si", 0.5, 0.8333, 0.381], ["Si", 0.5, 0.3333, 0.381], ["Si", 0.6667, 0.6667, 0.381], ["Si", 0.8333, 0.0, 0.381], ["Si", 0.6667, 0.1667, 0.381], ["Si", 0.8333, 0.5, 0.381], ["Si", 0.0, 0.8333, 0.381], ["Si", 0.0, 0.3333, 0.381], ["C", 1.0, 0.5, 0.369], ["C", 0.1667, 0.8333, 0.369], ["C", 0.0, 0.0, 0.369], ["C", 0.1667, 0.3333, 0.369], ["C", 0.3333, 0.6667, 0.369], ["C", 0.3333, 0.1667, 0.369], ["C", 0.5, 0.5, 0.369], ["C", 0.6667, 0.8333, 0.369], ["C", 0.5, 1.0, 0.369], ["C", 0.6667, 0.3333, 0.369], ["C", 0.8333, 0.6667, 0.369], ["C", 0.8333, 0.1667, 0.369], ["Si", 1.0, 0.5, 0.3326], ["Si", 0.1667, 0.8333, 0.3326], ["Si", 0.0, 0.0, 0.3326], ["Si", 0.1667, 0.3333, 0.3326], ["Si", 0.3333, 0.6667, 0.3326], ["Si", 0.3333, 0.1667, 0.3326], ["Si", 0.5, 0.5, 0.3326], ["Si", 0.6667, 0.8333, 0.3326], ["Si", 0.5, 1.0, 0.3326], ["Si", 0.6667, 0.3333, 0.3326], ["Si", 0.8333, 0.6667, 0.3326], ["Si", 0.8333, 0.1667, 0.3326], ["C", 0.1667, 0.6667, 0.3205], ["C", 0.3333, 0.0, 0.3205], ["C", 0.1667, 0.1667, 0.3205], ["C", 0.3333, 0.5, 0.3205], ["C", 0.5, 0.8333, 0.3205], ["C", 0.5, 0.3333, 0.3205], ["C", 0.6667, 0.6667, 0.3205], ["C", 0.8333, 0.0, 0.3205], ["C", 0.6667, 0.1667, 0.3205], ["C", 0.8333, 0.5, 0.3205], ["C", 0.0, 0.8333, 0.3205], ["C", 0.0, 0.3333, 0.3205], ["H", 0.1667, 0.6667, 0.3], ["H", 0.3333, 0.0, 0.3], ["H", 0.1667, 0.1667, 0.3], ["H", 0.3333, 0.5, 0.3], ["H", 0.5, 0.8333, 0.3], ["H", 0.5, 0.3333, 0.3], ["H", 0.6667, 0.6667, 0.3], ["H", 0.8333, 0.0, 0.3], ["H", 0.6667, 0.1667, 0.3], ["H", 0.8333, 0.5, 0.3], ["H", 0.0, 0.8333, 0.3], ["H", 0.0, 0.3333, 0.3], ["Si", 0.0008, 0.5014, 0.9982], ["Si", 0.1667, 0.8357, 0.9971], ["Si", 0.0009, 0.0019, 0.9987], ["Si", 0.1714, 0.3295, 0.9964], ["Si", 0.3351, 0.6695, 0.997], ["Si", 0.3383, 0.1702, 0.9988], ["Si", 0.5003, 0.5004, 0.0107], ["Si", 0.6587, 0.8306, 0.999], ["Si", 0.5061, 0.0038, 0.9986], ["Si", 0.6725, 0.3433, 0.998], ["Si", 0.8335, 0.6685, 0.9986], ["Si", 0.8354, 0.1671, 0.0089], ["C", 0.1677, 0.6679, 0.0104], ["C", 0.3364, 0.0018, 0.0107], ["C", 0.1687, 0.1668, 0.0114], ["C", 0.3318, 0.5, 0.0114], ["C", 0.4983, 0.8346, 0.0119], ["C", 0.5042, 0.3344, 0.0128], ["C", 0.668, 0.6695, 0.0127], ["C", 0.8305, 0.9964, 0.012], ["C", 0.6698, 0.1732, 0.012], ["C", 0.8363, 0.504, 0.0117], ["C", 0.0, 0.8349, 0.011], ["C", 0.0055, 0.3345, 0.0111], ["Si", 0.167, 0.6682, 0.047], ["Si", 0.3326, 0.9989, 0.0472], ["Si", 0.167, 0.1662, 0.0475], ["Si", 0.3313, 0.5, 0.0486], ["Si", 0.4986, 0.8334, 0.0477], ["Si", 0.5009, 0.3322, 0.0492], ["Si", 0.6683, 0.6684, 0.0492], ["Si", 0.8327, 0.9983, 0.0489], ["Si", 0.6661, 0.1679, 0.0488], ["Si", 0.8346, 0.5015, 0.0477], ["Si", 0.0012, 0.8335, 0.0474], ["Si", 0.0023, 0.3347, 0.0485], ["C", 0.1667, 0.5, 0.0603], ["C", 0.3333, 0.8333, 0.0603], ["C", 0.1667, 1.0, 0.0603], ["C", 0.3333, 0.3333, 0.0603], ["C", 0.5, 0.6667, 0.0603], ["C", 0.5, 0.1667, 0.0603], ["C", 0.6667, 0.5, 0.0603], ["C", 0.8333, 0.8333, 0.0603], ["C", 0.6667, 1.0, 0.0603], ["C", 0.8333, 0.3333, 0.0603], ["C", 0.0, 0.6667, 0.0603], ["C", 0.0, 0.1667, 0.0603], ["Si", 0.1667, 0.5, 0.0966], ["Si", 0.3333, 0.8333, 0.0966], ["Si", 0.1667, 1.0, 0.0966], ["Si", 0.3333, 0.3333, 0.0966], ["Si", 0.5, 0.6667, 0.0966], ["Si", 0.5, 0.1667, 0.0966], ["Si", 0.6667, 0.5, 0.0966], ["Si", 0.8333, 0.8333, 0.0966], ["Si", 0.6667, 1.0, 0.0966], ["Si", 0.8333, 0.3333, 0.0966], ["Si", 0.0, 0.6667, 0.0966], ["Si", 0.0, 0.1667, 0.0966], ["C", 0.1667, 0.6667, 0.1087], ["C", 0.3333, 0.0, 0.1087], ["C", 0.1667, 0.1667, 0.1087], ["C", 0.3333, 0.5, 0.1087], ["C", 0.5, 0.8333, 0.1087], ["C", 0.5, 0.3333, 0.1087], ["C", 0.6667, 0.6667, 0.1087], ["C", 0.8333, 0.0, 0.1087], ["C", 0.6667, 0.1667, 0.1087], ["C", 0.8333, 0.5, 0.1087], ["C", 0.0, 0.8333, 0.1087], ["C", 0.0, 0.3333, 0.1087], ["Si", 0.1667, 0.6667, 0.145], ["Si", 0.3333, 0.0, 0.145], ["Si", 0.1667, 0.1667, 0.145], ["Si", 0.3333, 0.5, 0.145], ["Si", 0.5, 0.8333, 0.145], ["Si", 0.5, 0.3333, 0.145], ["Si", 0.6667, 0.6667, 0.145], ["Si", 0.8333, 0.0, 0.145], ["Si", 0.6667, 0.1667, 0.145], ["Si", 0.8333, 0.5, 0.145], ["Si", 0.0, 0.8333, 0.145], ["Si", 0.0, 0.3333, 0.145], ["C", 1.0, 0.5, 0.1569], ["C", 0.1667, 0.8333, 0.1569], ["C", 0.0, 0.0, 0.1569], ["C", 0.1667, 0.3333, 0.1569], ["C", 0.3333, 0.6667, 0.1569], ["C", 0.3333, 0.1667, 0.1569], ["C", 0.5, 0.5, 0.1569], ["C", 0.6667, 0.8333, 0.1569], ["C", 0.5, 1.0, 0.1569], ["C", 0.6667, 0.3333, 0.1569], ["C", 0.8333, 0.6667, 0.1569], ["C", 0.8333, 0.1667, 0.1569], ["Si", 1.0, 0.5, 0.1933], ["Si", 0.1667, 0.8333, 0.1933], ["Si", 0.0, 0.0, 0.1933], ["Si", 0.1667, 0.3333, 0.1933], ["Si", 0.3333, 0.6667, 0.1933], ["Si", 0.3333, 0.1667, 0.1933], ["Si", 0.5, 0.5, 0.1933], ["Si", 0.6667, 0.8333, 0.1933], ["Si", 0.5, 1.0, 0.1933], ["Si", 0.6667, 0.3333, 0.1933], ["Si", 0.8333, 0.6667, 0.1933], ["Si", 0.8333, 0.1667, 0.1933], ["C", 0.1667, 0.6667, 0.2054], ["C", 0.3333, 0.0, 0.2054], ["C", 0.1667, 0.1667, 0.2054], ["C", 0.3333, 0.5, 0.2054], ["C", 0.5, 0.8333, 0.2054], ["C", 0.5, 0.3333, 0.2054], ["C", 0.6667, 0.6667, 0.2054], ["C", 0.8333, 0.0, 0.2054], ["C", 0.6667, 0.1667, 0.2054], ["C", 0.8333, 0.5, 0.2054], ["C", 0.0, 0.8333, 0.2054], ["C", 0.0, 0.3333, 0.2054], ["H", 0.1667, 0.6667, 0.2259], ["H", 0.3333, 0.0, 0.2259], ["H", 0.1667, 0.1667, 0.2259], ["H", 0.3333, 0.5, 0.2259], ["H", 0.5, 0.8333, 0.2259], ["H", 0.5, 0.3333, 0.2259], ["H", 0.6667, 0.6667, 0.2259], ["H", 0.8333, 0.0, 0.2259], ["H", 0.6667, 0.1667, 0.2259], ["H", 0.8333, 0.5, 0.2259], ["H", 0.0, 0.8333, 0.2259], ["H", 0.0, 0.3333, 0.2259], ["Ba", 0.3579, 0.5088, 0.8198], ["O", 0.6697, 0.3599, 0.559], ["Ba", 0.1916, 0.117, 0.9355], ["Ba", 0.2699, 0.1331, 0.741], ["Ba", 0.6326, 0.0791, 0.6595], ["O", 0.1836, 0.3312, 0.9659], ["Ba", 0.181, 0.7985, 0.77], ["Ba", 0.7039, 0.262, 0.7252], ["O", 0.249, 0.3987, 0.7638], ["Ba", 0.1459, 0.4238, 0.7207], ["O", 0.4256, 0.8518, 0.6828], ["O", 0.1407, 0.1847, 0.7035], ["Ba", 0.805, 0.2301, 0.9486], ["O", 0.1942, 0.352, 0.6389], ["Ba", 0.7817, 0.7627, 0.7975], ["O", 0.3876, 0.5082, 0.6955], ["O", 0.3446, 0.0459, 0.7889], ["Ba", 0.8722, 0.5511, 0.5922], ["O", 0.8623, 0.9142, 0.699], ["O", 0.645, 0.5807, 0.8334], ["O", 0.9655, 0.106, 0.6095], ["Ba", 0.2063, 0.0167, 0.8677], ["Ba", 0.3877, 0.6353, 0.6536], ["Al", 0.4207, 0.9493, 0.7101], ["O", 0.8664, 0.0893, 0.7901], ["O", 0.988, 0.4809, 0.9677], ["O", 0.5485, 0.9848, 0.7355], ["Ba", 0.9593, 0.7439, 0.7162], ["Al", 0.8247, 0.51, 0.765], ["O", 0.4605, 0.9755, 0.6232], ["O", 0.8228, 0.6835, 0.558], ["O", 0.354, 0.649, 0.5575], ["Ba", 0.4964, 0.6023, 0.7433], ["O", 0.7175, 0.3228, 0.7733], ["O", 0.2428, 0.882, 0.722], ["O", 0.6757, 0.8362, 0.5574], ["O", 0.6611, 0.5823, 0.9118], ["Ba", 0.8151, 0.8493, 0.9341], ["O", 0.0061, 0.8758, 0.9008], ["O", 0.3637, 0.1976, 0.9687], ["O", 0.5386, 0.0217, 0.9682], ["O", 0.9795, 0.8628, 0.8371], ["Ba", 0.0655, 0.3712, 0.5929], ["Ba", 0.5441, 0.5944, 0.5791], ["Ba", 0.0667, 0.0346, 0.5737], ["Ba", 0.5755, 0.0083, 0.7855], ["O", 0.9528, 0.5159, 0.7419], ["O", 0.9301, 0.607, 0.7918], ["O", 0.3063, 0.2606, 0.8357], ["Ba", 0.9474, 0.5951, 0.8376], ["Ba", 0.9916, 0.3561, 0.7866], ["Ba", 0.1173, 0.0814, 0.8044], ["Ba", 0.7635, 0.7506, 0.8695], ["Ba", 0.8372, 0.8226, 0.6524], ["Ba", 0.9229, 0.2774, 0.8636], ["Ba", 0.2922, 0.7871, 0.5886], ["O", 0.1505, 0.8471, 0.5578], ["O", 0.649, 0.8132, 0.9687], ["O", 0.0389, 0.9365, 0.7589], ["O", 0.9871, 0.0076, 0.9681], ["O", 0.8125, 0.6652, 0.968], ["O", 0.8901, 0.1935, 0.7129], ["O", 0.7261, 0.5902, 0.7529], ["Al", 0.9582, 0.1028, 0.6935], ["O", 0.1239, 0.6217, 0.6239], ["Ba", 0.9531, 0.4498, 0.655], ["O", 0.1403, 0.0529, 0.6437], ["O", 0.9468, 0.6765, 0.6684], ["O", 0.8577, 0.1655, 0.5587], ["O", 0.6733, 0.3487, 0.9674], ["O", 0.4747, 0.1283, 0.6957], ["O", 0.3449, 0.6646, 0.9665], ["Ba", 0.3508, 0.2833, 0.6735], ["O", 0.1839, 0.3222, 0.5572], ["O", 0.3334, 0.1721, 0.5581], ["O", 0.8424, 0.3465, 0.9067], ["Ba", 0.4994, 0.5143, 0.9512], ["O", 0.1633, 0.8394, 0.9659], ["Ba", 0.3638, 0.8763, 0.9363], ["Ba", 0.6052, 0.325, 0.8908], ["Ba", 0.9361, 0.6064, 0.9326], ["O", 0.0956, 0.464, 0.832], ["O", 0.5436, 0.7545, 0.784], ["Ba", 0.5086, 0.19, 0.5939], ["Ba", 0.6982, 0.9959, 0.5946], ["O", 0.7563, 0.3196, 0.6231], ["O", 0.0112, 0.5115, 0.5584], ["O", 0.6061, 0.7185, 0.6202], ["O", 0.3824, 0.0883, 0.9044], ["O", 0.7374, 0.3203, 0.8478], ["Al", 0.064, 0.1649, 0.6383], ["Ba", 0.2169, 0.8702, 0.656], ["O", 0.5039, 0.0037, 0.5595], ["Ba", 0.5564, 0.3123, 0.8154], ["Ba", 0.8144, 0.9723, 0.7454], ["O", 0.9235, 0.1264, 0.6612]]}, "structure_after_r2scan": {"lattice_angstrom": [[9.228, 5.328, 0.0], [-9.228, 5.328, 0.0], [0.0, 0.0, 52.106]], "sites_fractional": [["Si", 0.0047, 0.502, 0.5278], ["Si", 0.1688, 0.8345, 0.5274], ["Si", 0.9986, 0.9994, 0.5157], ["Si", 0.1682, 0.3319, 0.5269], ["Si", 0.3391, 0.6668, 0.5268], ["Si", 0.3315, 0.1621, 0.5275], ["Si", 0.4985, 0.497, 0.5177], ["Si", 0.6662, 0.8346, 0.527], ["Si", 0.501, 0.0008, 0.5286], ["Si", 0.6695, 0.3377, 0.5284], ["Si", 0.8322, 0.6666, 0.5277], ["Si", 0.8388, 0.1706, 0.528], ["C", 0.1707, 0.6683, 0.515], ["C", 0.3348, 0.9998, 0.5145], ["C", 0.1679, 0.1662, 0.5133], ["C", 0.3322, 0.4981, 0.513], ["C", 0.5022, 0.8355, 0.5144], ["C", 0.499, 0.3297, 0.5142], ["C", 0.6666, 0.6668, 0.5139], ["C", 0.8316, 0.0003, 0.5135], ["C", 0.6691, 0.1691, 0.5159], ["C", 0.8361, 0.5023, 0.5151], ["C", 0.9992, 0.8313, 0.5137], ["C", 0.0032, 0.335, 0.5146], ["Si", 0.1682, 0.6676, 0.4786], ["Si", 0.3341, 0.9995, 0.4785], ["Si", 0.1677, 0.1673, 0.4768], ["Si", 0.3319, 0.5, 0.4769], ["Si", 0.4999, 0.8342, 0.4784], ["Si", 0.5002, 0.3313, 0.4773], ["Si", 0.6668, 0.6669, 0.4772], ["Si", 0.8313, 0.0005, 0.4769], ["Si", 0.6677, 0.1679, 0.4791], ["Si", 0.834, 0.4998, 0.4787], ["Si", 0.0002, 0.8313, 0.477], ["Si", 0.0001, 0.334, 0.4785], ["C", 0.1667, 0.5, 0.4656], ["C", 0.3333, 0.8333, 0.4656], ["C", 0.1667, 1.0, 0.4656], ["C", 0.3333, 0.3333, 0.4656], ["C", 0.5, 0.6667, 0.4656], ["C", 0.5, 0.1667, 0.4656], ["C", 0.6667, 0.5, 0.4656], ["C", 0.8333, 0.8333, 0.4656], ["C", 0.6667, 1.0, 0.4656], ["C", 0.8333, 0.3333, 0.4656], ["C", 0.0, 0.6667, 0.4656], ["C", 0.0, 0.1667, 0.4656], ["Si", 0.1667, 0.5, 0.4293], ["Si", 0.3333, 0.8333, 0.4293], ["Si", 0.1667, 1.0, 0.4293], ["Si", 0.3333, 0.3333, 0.4293], ["Si", 0.5, 0.6667, 0.4293], ["Si", 0.5, 0.1667, 0.4293], ["Si", 0.6667, 0.5, 0.4293], ["Si", 0.8333, 0.8333, 0.4293], ["Si", 0.6667, 1.0, 0.4293], ["Si", 0.8333, 0.3333, 0.4293], ["Si", 0.0, 0.6667, 0.4293], ["Si", 0.0, 0.1667, 0.4293], ["C", 0.1667, 0.6667, 0.4172], ["C", 0.3333, 0.0, 0.4172], ["C", 0.1667, 0.1667, 0.4172], ["C", 0.3333, 0.5, 0.4172], ["C", 0.5, 0.8333, 0.4172], ["C", 0.5, 0.3333, 0.4172], ["C", 0.6667, 0.6667, 0.4172], ["C", 0.8333, 0.0, 0.4172], ["C", 0.6667, 0.1667, 0.4172], ["C", 0.8333, 0.5, 0.4172], ["C", 0.0, 0.8333, 0.4172], ["C", 0.0, 0.3333, 0.4172], ["Si", 0.1667, 0.6667, 0.381], ["Si", 0.3333, 0.0, 0.381], ["Si", 0.1667, 0.1667, 0.381], ["Si", 0.3333, 0.5, 0.381], ["Si", 0.5, 0.8333, 0.381], ["Si", 0.5, 0.3333, 0.381], ["Si", 0.6667, 0.6667, 0.381], ["Si", 0.8333, 0.0, 0.381], ["Si", 0.6667, 0.1667, 0.381], ["Si", 0.8333, 0.5, 0.381], ["Si", 0.0, 0.8333, 0.381], ["Si", 0.0, 0.3333, 0.381], ["C", 1.0, 0.5, 0.369], ["C", 0.1667, 0.8333, 0.369], ["C", 0.0, 0.0, 0.369], ["C", 0.1667, 0.3333, 0.369], ["C", 0.3333, 0.6667, 0.369], ["C", 0.3333, 0.1667, 0.369], ["C", 0.5, 0.5, 0.369], ["C", 0.6667, 0.8333, 0.369], ["C", 0.5, 1.0, 0.369], ["C", 0.6667, 0.3333, 0.369], ["C", 0.8333, 0.6667, 0.369], ["C", 0.8333, 0.1667, 0.369], ["Si", 1.0, 0.5, 0.3326], ["Si", 0.1667, 0.8333, 0.3326], ["Si", 0.0, 0.0, 0.3326], ["Si", 0.1667, 0.3333, 0.3326], ["Si", 0.3333, 0.6667, 0.3326], ["Si", 0.3333, 0.1667, 0.3326], ["Si", 0.5, 0.5, 0.3326], ["Si", 0.6667, 0.8333, 0.3326], ["Si", 0.5, 1.0, 0.3326], ["Si", 0.6667, 0.3333, 0.3326], ["Si", 0.8333, 0.6667, 0.3326], ["Si", 0.8333, 0.1667, 0.3326], ["C", 0.1667, 0.6667, 0.3205], ["C", 0.3333, 0.0, 0.3205], ["C", 0.1667, 0.1667, 0.3205], ["C", 0.3333, 0.5, 0.3205], ["C", 0.5, 0.8333, 0.3205], ["C", 0.5, 0.3333, 0.3205], ["C", 0.6667, 0.6667, 0.3205], ["C", 0.8333, 0.0, 0.3205], ["C", 0.6667, 0.1667, 0.3205], ["C", 0.8333, 0.5, 0.3205], ["C", 0.0, 0.8333, 0.3205], ["C", 0.0, 0.3333, 0.3205], ["H", 0.1667, 0.6667, 0.3], ["H", 0.3333, 0.0, 0.3], ["H", 0.1667, 0.1667, 0.3], ["H", 0.3333, 0.5, 0.3], ["H", 0.5, 0.8333, 0.3], ["H", 0.5, 0.3333, 0.3], ["H", 0.6667, 0.6667, 0.3], ["H", 0.8333, 0.0, 0.3], ["H", 0.6667, 0.1667, 0.3], ["H", 0.8333, 0.5, 0.3], ["H", 0.0, 0.8333, 0.3], ["H", 0.0, 0.3333, 0.3], ["Si", 0.9994, 0.4984, 0.9992], ["Si", 0.1626, 0.8313, 0.9973], ["Si", 0.9995, 0.0, 0.9986], ["Si", 0.1664, 0.3277, 0.9971], ["Si", 0.3329, 0.6705, 0.997], ["Si", 0.3345, 0.1667, 0.9985], ["Si", 0.4978, 0.5011, 0.009], ["Si", 0.6596, 0.8341, 0.9989], ["Si", 0.5044, 0.0021, 0.9991], ["Si", 0.6731, 0.3391, 0.9988], ["Si", 0.832, 0.6651, 0.9991], ["Si", 0.8344, 0.1661, 0.0092], ["C", 0.1656, 0.6662, 0.0108], ["C", 0.3339, 0.9994, 0.0105], ["C", 0.1672, 0.1651, 0.0113], ["C", 0.3292, 0.4994, 0.011], ["C", 0.4975, 0.8337, 0.012], ["C", 0.5024, 0.3343, 0.012], ["C", 0.6665, 0.6692, 0.0122], ["C", 0.8314, 0.997, 0.0123], ["C", 0.6682, 0.1707, 0.0126], ["C", 0.8351, 0.5019, 0.0122], ["C", 0.9979, 0.8331, 0.0111], ["C", 0.0036, 0.3332, 0.0121], ["Si", 0.1667, 0.6678, 0.0471], ["Si", 0.332, 0.9983, 0.0471], ["Si", 0.1667, 0.1656, 0.0474], ["Si", 0.3315, 0.4998, 0.0484], ["Si", 0.4984, 0.833, 0.0477], ["Si", 0.5005, 0.3326, 0.0488], ["Si", 0.6674, 0.6679, 0.0489], ["Si", 0.8328, 0.9985, 0.0489], ["Si", 0.6662, 0.1675, 0.049], ["Si", 0.8344, 0.501, 0.0479], ["Si", 0.0007, 0.8331, 0.0474], ["Si", 0.0017, 0.3339, 0.0488], ["C", 0.1667, 0.5, 0.0603], ["C", 0.3333, 0.8333, 0.0603], ["C", 0.1667, 1.0, 0.0603], ["C", 0.3333, 0.3333, 0.0603], ["C", 0.5, 0.6667, 0.0603], ["C", 0.5, 0.1667, 0.0603], ["C", 0.6667, 0.5, 0.0603], ["C", 0.8333, 0.8333, 0.0603], ["C", 0.6667, 1.0, 0.0603], ["C", 0.8333, 0.3333, 0.0603], ["C", 0.0, 0.6667, 0.0603], ["C", 0.0, 0.1667, 0.0603], ["Si", 0.1667, 0.5, 0.0966], ["Si", 0.3333, 0.8333, 0.0966], ["Si", 0.1667, 1.0, 0.0966], ["Si", 0.3333, 0.3333, 0.0966], ["Si", 0.5, 0.6667, 0.0966], ["Si", 0.5, 0.1667, 0.0966], ["Si", 0.6667, 0.5, 0.0966], ["Si", 0.8333, 0.8333, 0.0966], ["Si", 0.6667, 1.0, 0.0966], ["Si", 0.8333, 0.3333, 0.0966], ["Si", 0.0, 0.6667, 0.0966], ["Si", 0.0, 0.1667, 0.0966], ["C", 0.1667, 0.6667, 0.1087], ["C", 0.3333, 0.0, 0.1087], ["C", 0.1667, 0.1667, 0.1087], ["C", 0.3333, 0.5, 0.1087], ["C", 0.5, 0.8333, 0.1087], ["C", 0.5, 0.3333, 0.1087], ["C", 0.6667, 0.6667, 0.1087], ["C", 0.8333, 0.0, 0.1087], ["C", 0.6667, 0.1667, 0.1087], ["C", 0.8333, 0.5, 0.1087], ["C", 0.0, 0.8333, 0.1087], ["C", 0.0, 0.3333, 0.1087], ["Si", 0.1667, 0.6667, 0.145], ["Si", 0.3333, 0.0, 0.145], ["Si", 0.1667, 0.1667, 0.145], ["Si", 0.3333, 0.5, 0.145], ["Si", 0.5, 0.8333, 0.145], ["Si", 0.5, 0.3333, 0.145], ["Si", 0.6667, 0.6667, 0.145], ["Si", 0.8333, 0.0, 0.145], ["Si", 0.6667, 0.1667, 0.145], ["Si", 0.8333, 0.5, 0.145], ["Si", 0.0, 0.8333, 0.145], ["Si", 0.0, 0.3333, 0.145], ["C", 1.0, 0.5, 0.1569], ["C", 0.1667, 0.8333, 0.1569], ["C", 0.0, 0.0, 0.1569], ["C", 0.1667, 0.3333, 0.1569], ["C", 0.3333, 0.6667, 0.1569], ["C", 0.3333, 0.1667, 0.1569], ["C", 0.5, 0.5, 0.1569], ["C", 0.6667, 0.8333, 0.1569], ["C", 0.5, 1.0, 0.1569], ["C", 0.6667, 0.3333, 0.1569], ["C", 0.8333, 0.6667, 0.1569], ["C", 0.8333, 0.1667, 0.1569], ["Si", 1.0, 0.5, 0.1933], ["Si", 0.1667, 0.8333, 0.1933], ["Si", 0.0, 0.0, 0.1933], ["Si", 0.1667, 0.3333, 0.1933], ["Si", 0.3333, 0.6667, 0.1933], ["Si", 0.3333, 0.1667, 0.1933], ["Si", 0.5, 0.5, 0.1933], ["Si", 0.6667, 0.8333, 0.1933], ["Si", 0.5, 1.0, 0.1933], ["Si", 0.6667, 0.3333, 0.1933], ["Si", 0.8333, 0.6667, 0.1933], ["Si", 0.8333, 0.1667, 0.1933], ["C", 0.1667, 0.6667, 0.2054], ["C", 0.3333, 0.0, 0.2054], ["C", 0.1667, 0.1667, 0.2054], ["C", 0.3333, 0.5, 0.2054], ["C", 0.5, 0.8333, 0.2054], ["C", 0.5, 0.3333, 0.2054], ["C", 0.6667, 0.6667, 0.2054], ["C", 0.8333, 0.0, 0.2054], ["C", 0.6667, 0.1667, 0.2054], ["C", 0.8333, 0.5, 0.2054], ["C", 0.0, 0.8333, 0.2054], ["C", 0.0, 0.3333, 0.2054], ["H", 0.1667, 0.6667, 0.2259], ["H", 0.3333, 0.0, 0.2259], ["H", 0.1667, 0.1667, 0.2259], ["H", 0.3333, 0.5, 0.2259], ["H", 0.5, 0.8333, 0.2259], ["H", 0.5, 0.3333, 0.2259], ["H", 0.6667, 0.6667, 0.2259], ["H", 0.8333, 0.0, 0.2259], ["H", 0.6667, 0.1667, 0.2259], ["H", 0.8333, 0.5, 0.2259], ["H", 0.0, 0.8333, 0.2259], ["H", 0.0, 0.3333, 0.2259], ["Ba", 0.3042, 0.4477, 0.8175], ["O", 0.6581, 0.3536, 0.559], ["Ba", 0.1774, 0.1335, 0.9343], ["Ba", 0.2196, 0.0533, 0.7411], ["Ba", 0.5802, 0.0059, 0.661], ["O", 0.1642, 0.3224, 0.9665], ["Ba", 0.1199, 0.7204, 0.7707], ["Ba", 0.6482, 0.1935, 0.7257], ["O", 0.1892, 0.3363, 0.7681], ["Ba", 0.0854, 0.3471, 0.7231], ["O", 0.3748, 0.7864, 0.6832], ["O", 0.0772, 0.1085, 0.7051], ["Ba", 0.8131, 0.2097, 0.9507], ["O", 0.151, 0.2942, 0.6418], ["Ba", 0.7348, 0.6956, 0.7982], ["O", 0.3291, 0.4332, 0.699], ["O", 0.2908, 0.9772, 0.7874], ["Ba", 0.8591, 0.5264, 0.5911], ["O", 0.8028, 0.8443, 0.6975], ["O", 0.6326, 0.5214, 0.8376], ["O", 0.9415, 0.0702, 0.608], ["Ba", 0.1835, 0.9947, 0.8672], ["Ba", 0.341, 0.5663, 0.6555], ["Al", 0.3653, 0.8769, 0.7112], ["O", 0.8105, 0.0132, 0.79], ["O", 0.9839, 0.4689, 0.9689], ["O", 0.4932, 0.9122, 0.7364], ["Ba", 0.9008, 0.6716, 0.7156], ["Al", 0.7689, 0.439, 0.7659], ["O", 0.4234, 0.9574, 0.6241], ["O", 0.826, 0.6827, 0.5583], ["O", 0.3557, 0.6496, 0.5572], ["Ba", 0.4377, 0.5319, 0.7453], ["O", 0.6638, 0.2507, 0.7739], ["O", 0.1863, 0.8052, 0.7227], ["O", 0.6775, 0.8342, 0.5576], ["O", 0.6919, 0.5605, 0.9111], ["Ba", 0.8094, 0.8281, 0.9353], ["O", 0.9818, 0.9361, 0.8975], ["O", 0.356, 0.1892, 0.968], ["O", 0.5389, 0.0262, 0.9689], ["O", 0.9505, 0.8066, 0.8378], ["Ba", 0.0532, 0.3442, 0.5927], ["Ba", 0.5346, 0.5836, 0.578], ["Ba", 0.0396, 0.9976, 0.5727], ["Ba", 0.5186, 0.9372, 0.7859], ["O", 0.8967, 0.4491, 0.7426], ["O", 0.8715, 0.531, 0.7932], ["O", 0.268, 0.2042, 0.8342], ["Ba", 0.9015, 0.5339, 0.8393], ["Ba", 0.9274, 0.2826, 0.7901], ["Ba", 0.0744, 0.0192, 0.8034], ["Ba", 0.7487, 0.7285, 0.8692], ["Ba", 0.7944, 0.766, 0.6507], ["Ba", 0.9013, 0.22, 0.8662], ["Ba", 0.277, 0.763, 0.5896], ["O", 0.1503, 0.8375, 0.558], ["O", 0.6597, 0.8352, 0.9684], ["O", 0.9804, 0.8579, 0.7594], ["O", 0.9849, 0.002, 0.9679], ["O", 0.8087, 0.6511, 0.9683], ["O", 0.8286, 0.1236, 0.7114], ["O", 0.6666, 0.5175, 0.755], ["Al", 0.8998, 0.0337, 0.6927], ["O", 0.108, 0.5798, 0.6249], ["Ba", 0.9159, 0.3902, 0.6532], ["O", 0.0852, 0.9896, 0.6449], ["O", 0.899, 0.6115, 0.6674], ["O", 0.8541, 0.1603, 0.5584], ["O", 0.6758, 0.3413, 0.9679], ["O", 0.4152, 0.0567, 0.6978], ["O", 0.3384, 0.6745, 0.9666], ["Ba", 0.2916, 0.2095, 0.6758], ["O", 0.1879, 0.3238, 0.557], ["O", 0.3184, 0.1586, 0.5581], ["O", 0.8386, 0.3148, 0.9075], ["Ba", 0.5358, 0.4622, 0.9508], ["O", 0.1521, 0.8275, 0.9662], ["Ba", 0.3616, 0.8845, 0.9382], ["Ba", 0.6003, 0.2984, 0.8888], ["Ba", 0.9397, 0.5832, 0.934], ["O", 0.0567, 0.4045, 0.8338], ["O", 0.4861, 0.6792, 0.7871], ["Ba", 0.4873, 0.1745, 0.5939], ["Ba", 0.6846, 0.9971, 0.594], ["O", 0.7481, 0.2812, 0.6172], ["O", 0.0119, 0.5044, 0.5587], ["O", 0.5593, 0.6765, 0.6212], ["O", 0.3628, 0.0891, 0.9049], ["O", 0.7057, 0.2468, 0.8477], ["Al", 0.0195, 0.1093, 0.6384], ["Ba", 0.1708, 0.8092, 0.6561], ["O", 0.4964, 0.9967, 0.5596], ["Ba", 0.5214, 0.2584, 0.8163], ["Ba", 0.7653, 0.9055, 0.745], ["O", 0.8719, 0.0631, 0.6601]]}, "definitions": "The barrier for holes is the channel's valence edge less the insulator's, and that for electrons is the insulator's conduction edge less the channel's. By our own rule, the glass's valence edge passes over one filled level for every 20 anions, which in oxides usually puts it 0.2 to 0.7 eV under the highest, and with nitrogen can put it further. Its conduction edge passes over up to as many empty levels that are spread over fewer than ten atoms.", "run_times": ["r²SCAN and HSE06 on the channel's crystal (8 atoms): 8 s on 16 vCPUs (Intel Xeon).", "melt, quench and vibrations of the glass with PET-MAD, 6 runs (90 atoms): 2,175 to 2,946 s each on 4 vCPUs (AMD EPYC).", "r²SCAN relaxation of the glass in the DFT code, 6 runs (90 atoms): 245 to 1,020 s each on 16 vCPUs (AMD EPYC, Intel Xeon).", "levels of the glass in the DFT code, once with HSE06 and twice with dielectric-dependent PBE0, 6 runs (90 atoms): 290 to 783 s each on 16 vCPUs (AMD EPYC, Intel Xeon).", "melt and quench of the insulator on the channel with PET-MAD, 10 runs (264 atoms): 1,151 to 4,107 s each on 16 vCPUs (AMD EPYC).", "r²SCAN relaxation of the stack in the DFT code, 10 runs (360 atoms): 385 to 1,014 s each on 16 vCPUs (AMD EPYC, Intel Xeon)."]}